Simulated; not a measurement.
{"formula": "BaCoNiP2", "space_group": "I-4m2", "property": "Bader charges", "method": {"name": "r²SCAN, with Bader's analysis of the density", "program": "our DFT code", "known_error": "In our tests on over 100 crystals, our DFT code's and VASP's mean charges of an element differed by 0.01 e in the median, and by about 0.3 e at most, in perchlorates, where our DFT code's match a calculation with all the electrons."}, "notes": ["A Bader charge is not an oxidation state: in a salt it's usually smaller, and in an alloy it also counts how the atoms share the space.", "Our own script averages the atoms' charges, and gives any maximum of the density on a bond between two like atoms of a non-metal or metalloid to those atoms.", "Electrons between the atoms, as in an electride, count as an atom's unless the density has a maximum there.", "The remaining notes are on the crystal's structure and ground state.", "r²SCAN puts the magnetic metals Cr, Fe and Co too low in energy beside many of their compounds, so one that has been made can seem unstable, most of all where that element is among its competing phases.", "r²SCAN can give a metal moments that are too large, or that the real one lacks, and can choose the wrong order."], "caution": "The crystal's structure or ground state is in some doubt; see the notes after the results.", "values": {"mean_charges_e": {"Ba": 1.3, "Co": 0.26, "Ni": 0.1, "P": -0.84}, "mean_basin_volumes_Å3": {"Ba": 24.9, "Co": 12.0, "Ni": 12.2, "P": 20.8}}, "structure": {"cell": {"a": 3.83, "c": 12.362}, "sites": [["Ba", "2a", 0, 0, 0], ["Co", "2c", 0, 0.5, 0.25], ["Ni", "2d", 0, 0.5, 0.75], ["P", "4e", 0, 0, 0.3426]], "relaxed_in": "r²SCAN", "starting_structure": "a calculated one from the Alexandria database"}, "ground_state": {"method": "r²SCAN", "program": "our DFT code", "energy_above_hull_meV_per_atom": 8, "magnetic_order": "antiferromagnetic", "kind_of_order_is_decided_in_this_method": false}, "notes_on_the_results": {"notes": ["The remaining notes are on the crystal's structure and ground state.", "The magnetic order is undecided, since the lowest states are too close to rank with confidence."]}, "run_times": {"this_property": ["Our DFT code, r²SCAN single point with Bader charges (10 atoms, 512 k-points, spin-polarised): 2.8 min on 16 vCPUs (AMD EPYC)."]}}